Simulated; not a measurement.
{"material": "amorphous SiO₂/largely crystalline HfO₂ with an oxide layer of 50% Ce and 50% Gd, at 10.9×10¹⁴ cations/cm²", "family": "thinner and thicker dipole layers between amorphous silica and largely crystalline hafnia", "design": {"dopant": "Ce", "codopant": "Gd", "share": 50, "cations": 12}, "added_cations_1e14_per_cm2": {"Ce": 5.44, "Gd": 5.44}, "method": "Learned potentials made this structure. NEP89 quenched the two films, and PET-MAD relaxed them, and then, with every mass set to 25 u, melted the middle of the stack at 5000 K, held it at 3200 K for 4.5 ps, cooled it to 1400 K in 9 ps and then to 100 K, and relaxed it. r²SCAN in VASP at 420 eV (PAW, Γ point, dipole correction) then relaxed it for up to 12 steps, towards 0.12 eV/Å. Atoms tagged 0 stayed where the potentials put them, and those tagged 2 moved as one body. A threshold shift is the vacuum step of a blank, which is the same stack with a layer of HfO₂, less this stack's. The learned potential is poor for open 4f shells, so it melted Y in place of Gd, and only the DFT relaxation tells the two apart. There Gd is trivalent, with its 4f electrons held in the core, so their levels are left out of the gap. Our DFT code has no PAW file of Eu, Gd or Yb with 4f in the core, so VASP calculated these cells. The undoped ones are our DFT code's. The blank's layer has as many cations as this one. What HSE06 adds to the blank is taken from a blank with eight. No cell was tested for whether bonds still join the silica to the hafnia.", "check_against_measurements": "At this dose the method failed its check. With La, Al and Y, mean shifts from the blank were 0.37 V off, where predicting no shift gives 0.29, though the three came out in the measured order. From the stack with no layer, which wasn't the check's zero, they were 0.20 V off. The measured values were interpolated or scaled from other doses, and the other elements and quantities are unchecked at this one. No measured shift was compared for Ce. Measured with Gd alone, in other stacks: about −0.35 V from a cap of unknown dose, though +0.11 V without the gate's silicon overlayer (Caraveo-Frescas et al., Applied Physics Letters, 2012).", "limits": "There is no silicon channel, gate metal or fixed charge, and the layer was put at the interface by hand. The potentials have no explicit long-range electrostatics. PET-MAD's energies favour large dipoles more than r²SCAN's do, so it probably exaggerates differences between layers. The slab's free faces can set its gap. The melt's height is fixed by an assumed volume for each oxide, which the added thickness mostly repeats.", "note": "This is one small glass. Its step scatters from glass to glass by 0.6 to 1.2 V, depending on the layer, so only the mean of many is a prediction. A state's shares are of its weight inside VASP's PAW spheres, and another division would give other shares.", "zero_of_the_shifts": "The blank only adds HfO₂ to HfO₂, which should shift nothing, yet its vacuum step lies 0.41 ± 0.05 V from that of the stack with no layer, for an unknown cause. So the zero of these shifts is unsure by about that much, and those from the blank were mostly more negative than the measured ones.", "threshold_shift_of_all_cells_V": {"mean": -0.702, "standard_error": 0.07, "cells": 125, "mean_from_the_stack_with_no_layer": -0.285}, "r2SCAN": {"vacuum_step_hafnia_less_silica_eV": -0.719, "slab_gap_eV": 1.184, "highest_filled_state_shares": {"O": 0.88, "Si": 0.0, "Hf": 0.04, "Gd": 0.01, "Ce": 0.07}, "lowest_empty_state_shares": {"O": 0.01, "Si": 0.0, "Hf": 0.0, "Gd": 0.0, "Ce": 0.98}, "threshold_shift_V": 0.626, "largest_force_left_eV_per_angstrom": 0.177, "dopants": {"Ce": {"effective_coordination_number": 5.29, "oxygen_bond_angstrom": 2.258, "share_of_its_oxygens_on_Si": 0.37, "share_of_its_oxygens_on_Hf": 0.57}, "Gd": {"effective_coordination_number": 5.14, "oxygen_bond_angstrom": 2.267, "share_of_its_oxygens_on_Si": 0.42, "share_of_its_oxygens_on_Hf": 0.52}}, "Si_O_Si_bridges": 40, "oxygens_on_one_Si": 16, "O_O_bonds": 0}, "HSE06_on_that_structure": {"slab_gap_eV": 2.548}, "structure_from_the_learned_potentials": {"cell_angstrom": [10.5, 10.5, 31.0], "elements": "O O O O Si O O Si O O O Si O O Si O O Si O O O O O O O O O O Si O Si O Si O O Si O Si O O O O Si O Si O O Si O O Si Si Si O O Si O O O O O Si Si O Si Si O Si Si Si O O O O O O O O O O O Hf Hf O Hf Hf O O O O O O O O O O O O O Hf O Hf O Hf O O O Hf O O O O Hf O O O O O Hf O Hf O Hf Hf Hf Hf Hf Hf Hf Hf O O O Hf Hf O O Hf O O O Hf O Hf O O O Gd O O Ce Ce Ce O O Ce O Ce O O O O O Ce O O O O Gd Gd O Gd Gd O Gd O O", "tags": "101111010100111100110011010010011000100010010101010101110000000101001001112111112221212111222121222222121211122211112212112111112122122222221112111111111111111111111111111111111", "positions_angstrom": [[1.168, 1.89, 10.023], [8.316, 8.392, 5.512], [1.635, 2.116, 14.89], [9.52, 8.095, 15.144], [1.002, 2.125, 11.638], [4.11, 2.938, 14.347], [6.318, 6.711, 5.333], [2.891, 2.079, 13.803], [1.421, 1.264, 5.587], [5.811, 8.71, 10.301], [6.534, 1.057, 6.012], [5.37, 5.598, 6.025], [3.639, 9.963, 10.152], [5.241, 5.674, 15.992], [7.233, 8.492, 11.135], [9.019, 3.53, 9.89], [9.181, 1.003, 5.653], [1.27, 0.757, 8.884], [7.86, 1.668, 12.872], [3.062, 9.336, 19.189], [0.269, 9.429, 5.788], [5.67, 9.144, 5.82], [8.23, 4.653, 12.458], [3.193, 7.698, 8.618], [2.613, 5.385, 7.628], [5.525, 5.281, 12.736], [7.86, 4.992, 8.189], [8.038, 2.604, 7.37], [6.518, 6.567, 15.75], [3.978, 0.631, 5.788], [2.709, 4.539, 6.244], [9.58, 5.73, 10.479], [2.59, 8.714, 9.703], [3.137, 3.019, 6.541], [5.168, 0.045, 8.085], [8.206, 8.943, 8.412], [1.292, 9.708, 9.477], [0.126, 0.5, 6.171], [1.202, 4.577, 5.652], [2.591, 0.856, 7.957], [2.406, 2.595, 12.312], [9.595, 8.329, 7.834], [6.825, 8.054, 6.094], [4.8, 4.896, 19.105], [2.78, 1.459, 6.456], [5.932, 0.655, 10.967], [8.992, 4.563, 5.85], [7.032, 5.714, 12.834], [10.44, 6.802, 5.859], [3.268, 0.482, 13.731], [10.389, 5.257, 6.332], [0.249, 9.169, 15.375], [3.793, 6.082, 8.469], [1.467, 8.877, 14.372], [10.451, 3.362, 12.014], [6.781, 0.54, 12.5], [3.939, 5.173, 5.356], [8.042, 10.459, 7.847], [7.034, 8.044, 7.723], [0.086, 0.824, 7.783], [4.993, 6.322, 7.426], [9.786, 8.22, 6.218], [7.77, 4.099, 6.84], [8.338, 8.752, 9.996], [9.235, 4.966, 9.059], [5.203, 10.21, 9.792], [6.305, 4.276, 6.181], [5.329, 0.082, 6.462], [9.311, 4.277, 11.304], [7.97, 1.132, 6.735], [10.423, 5.112, 7.967], [2.365, 7.908, 11.078], [1.743, 1.199, 17.963], [8.324, 1.236, 19.083], [5.732, 7.061, 25.613], [9.822, 7.16, 22.104], [1.845, 7.658, 21.669], [4.462, 3.36, 22.038], [4.421, 0.023, 22.052], [3.25, 7.666, 16.587], [8.495, 1.809, 23.85], [1.775, 8.806, 25.239], [4.361, 0.058, 24.14], [7.058, 0.362, 21.282], [9.609, 3.559, 24.139], [3.41, 8.971, 21.145], [5.773, 5.304, 23.657], [9.84, 5.631, 20.14], [7.683, 6.495, 16.876], [5.49, 8.838, 20.18], [8.174, 7.055, 25.665], [2.922, 0.057, 25.663], [3.246, 5.308, 23.851], [2.366, 4.646, 17.117], [0.482, 7.059, 25.611], [9.458, 3.476, 21.939], [5.732, 3.557, 25.614], [0.524, 8.805, 23.654], [2.923, 3.557, 25.667], [1.774, 5.307, 25.239], [8.174, 0.056, 25.663], [7.027, 8.806, 25.24], [10.097, 2.368, 17.052], [1.775, 1.805, 25.239], [2.241, 6.173, 19.792], [0.523, 5.308, 23.653], [0.096, 8.658, 19.47], [0.19, 8.927, 21.496], [4.526, 7.275, 21.964], [3.246, 1.808, 23.85], [8.497, 8.806, 23.85], [8.494, 5.308, 23.849], [6.998, 10.105, 19.335], [8.061, 8.613, 20.39], [7.054, 2.932, 21.075], [0.093, 1.565, 20.211], [8.173, 3.559, 25.666], [5.773, 1.799, 23.657], [1.616, 2.845, 16.742], [0.522, 1.798, 23.655], [4.415, 4.399, 17.315], [6.961, 6.244, 21.088], [7.025, 1.805, 25.241], [6.522, 8.088, 21.658], [8.739, 1.626, 21.151], [0.856, 5.845, 21.394], [8.01, 2.884, 17.495], [8.112, 4.65, 20.827], [4.36, 3.558, 24.143], [5.359, 1.704, 21.25], [2.923, 7.057, 25.664], [5.774, 8.805, 23.656], [1.939, 4.159, 21.47], [9.611, 0.058, 24.138], [7.026, 5.307, 25.241], [3.246, 8.807, 23.85], [0.482, 3.559, 25.609], [4.361, 7.059, 24.14], [5.733, 0.058, 25.612], [0.482, 0.057, 25.611], [9.579, 0.025, 22.082], [3.647, 0.675, 18.373], [0.784, 9.203, 16.903], [9.611, 7.058, 24.138], [8.105, 9.319, 17.754], [9.888, 0.075, 15.186], [5.533, 0.98, 19.214], [10.317, 0.307, 18.251], [4.611, 10.452, 16.67], [10.374, 6.508, 17.468], [7.789, 9.695, 15.457], [3.973, 9.002, 15.096], [8.856, 7.2, 18.757], [6.09, 3.197, 17.098], [6.146, 8.135, 15.484], [1.766, 1.993, 21.503], [8.327, 3.825, 15.735], [9.547, 2.467, 14.485], [7.093, 7.008, 11.764], [8.098, 4.279, 18.9], [1.809, 10.219, 21.544], [0.107, 4.183, 14.736], [0.547, 0.77, 12.343], [1.889, 7.399, 18.084], [3.685, 2.422, 17.102], [4.156, 5.543, 9.895], [5.988, 0.23, 13.922], [3.436, 1.739, 20.186], [5.397, 1.769, 15.575], [9.463, 5.799, 15.59], [7.426, 6.176, 14.362], [2.053, 9.654, 12.485], [4.036, 5.229, 20.997], [3.957, 8.256, 13.19], [4.368, 6.721, 11.658], [7.508, 9.542, 12.319], [7.581, 1.169, 16.137]]}, "structure_after_r2SCAN": {"cell_angstrom": [10.5, 10.5, 31.0], "elements": "O O O O Si O O Si O O O Si O O Si O O Si O O O O O O O O O O Si O Si O Si O O Si O Si O O O O Si O Si O O Si O O Si Si Si O O Si O O O O O Si Si O Si Si O Si Si Si O O O O O O O O O O O Hf Hf O Hf Hf O O O O O O O O O O O O O Hf O Hf O Hf O O O Hf O O O O Hf O O O O O Hf O Hf O Hf Hf Hf Hf Hf Hf Hf Hf O O O Hf Hf O O Hf O O O Hf O Hf O O O Gd O O Ce Ce Ce O O Ce O Ce O O O O O Ce O O O O Gd Gd O Gd Gd O Gd O O", "tags": "101111010100111100110011010010011000100010010101010101110000000101001001112111112221212111222121222222121211122211112212112111112122122222221112111111111111111111111111111111111", "positions_angstrom": [[1.082, 1.947, 9.941], [8.316, 8.392, 5.512], [1.47, 2.163, 14.71], [9.367, 8.256, 14.962], [0.875, 2.151, 11.549], [3.921, 3.091, 14.134], [6.318, 6.711, 5.333], [2.742, 2.138, 13.667], [1.421, 1.264, 5.587], [5.776, 8.727, 10.206], [6.534, 1.057, 6.012], [5.37, 5.598, 6.025], [3.594, 9.922, 10.129], [5.071, 5.833, 15.746], [7.152, 8.489, 11.078], [8.984, 3.548, 9.915], [9.181, 1.003, 5.653], [1.27, 0.757, 8.884], [7.792, 1.682, 12.77], [2.835, 9.608, 18.942], [0.269, 9.429, 5.788], [5.67, 9.144, 5.82], [8.233, 4.739, 12.48], [3.188, 7.701, 8.548], [2.613, 5.385, 7.628], [5.501, 5.174, 12.67], [7.86, 4.992, 8.189], [8.038, 2.604, 7.37], [6.35, 6.742, 15.59], [3.978, 0.631, 5.788], [2.709, 4.539, 6.244], [9.58, 5.757, 10.466], [2.554, 8.671, 9.647], [3.137, 3.019, 6.541], [5.168, 0.045, 8.085], [8.206, 8.943, 8.412], [1.275, 9.721, 9.491], [0.126, 0.5, 6.171], [1.202, 4.577, 5.652], [2.591, 0.856, 7.957], [2.311, 2.577, 12.145], [9.595, 8.329, 7.834], [6.825, 8.054, 6.094], [4.647, 5.162, 18.858], [2.78, 1.459, 6.456], [5.855, 0.69, 10.888], [8.992, 4.563, 5.85], [6.957, 5.738, 12.764], [10.44, 6.802, 5.859], [3.175, 0.557, 13.611], [10.389, 5.257, 6.332], [0.102, 9.322, 15.182], [3.793, 6.082, 8.469], [1.304, 8.982, 14.176], [10.402, 3.421, 12.033], [6.689, 0.576, 12.388], [3.939, 5.173, 5.356], [8.042, 10.459, 7.847], [7.034, 8.044, 7.723], [0.086, 0.824, 7.783], [4.993, 6.322, 7.426], [9.786, 8.22, 6.218], [7.77, 4.099, 6.84], [8.32, 8.739, 9.995], [9.235, 4.966, 9.059], [5.148, 10.207, 9.745], [6.305, 4.276, 6.181], [5.329, 0.082, 6.462], [9.276, 4.332, 11.313], [7.97, 1.132, 6.735], [10.423, 5.112, 7.967], [2.261, 7.83, 10.981], [1.523, 1.528, 17.741], [8.08, 1.463, 18.826], [5.516, 7.32, 25.326], [9.612, 7.421, 21.824], [1.638, 7.894, 21.345], [4.236, 3.592, 21.776], [4.183, 0.302, 21.774], [3.087, 7.762, 16.426], [8.278, 2.068, 23.564], [1.558, 9.065, 24.953], [4.144, 0.317, 23.853], [6.823, 0.618, 21.017], [9.392, 3.818, 23.853], [3.203, 9.236, 20.888], [5.556, 5.563, 23.37], [9.625, 5.837, 19.921], [7.491, 6.658, 16.73], [5.266, 9.102, 19.933], [7.957, 7.314, 25.379], [2.706, 0.316, 25.377], [3.029, 5.567, 23.565], [2.227, 4.918, 16.958], [0.265, 7.318, 25.325], [9.217, 3.716, 21.684], [5.516, 3.816, 25.328], [0.308, 9.064, 23.368], [2.706, 3.816, 25.38], [1.557, 5.566, 24.952], [7.957, 0.316, 25.377], [6.81, 9.065, 24.954], [9.866, 2.531, 16.819], [1.558, 2.064, 24.953], [1.992, 6.277, 19.571], [0.306, 5.567, 23.366], [-0.145, 8.846, 19.232], [-0.006, 9.171, 21.247], [4.328, 7.55, 21.698], [3.029, 2.068, 23.564], [8.28, 9.066, 23.564], [8.277, 5.567, 23.563], [6.742, 10.359, 19.086], [7.821, 8.9, 20.132], [6.826, 3.179, 20.799], [-0.167, 1.807, 19.971], [7.957, 3.818, 25.38], [5.556, 2.058, 23.371], [1.399, 3.179, 16.466], [0.306, 2.057, 23.369], [4.244, 4.606, 17.097], [6.807, 6.527, 20.776], [6.809, 2.064, 24.955], [6.306, 8.343, 21.401], [8.51, 1.865, 20.91], [0.633, 6.064, 21.167], [7.827, 3.061, 17.314], [7.89, 4.875, 20.585], [4.143, 3.817, 23.857], [5.142, 1.967, 20.98], [2.706, 7.316, 25.378], [5.557, 9.064, 23.37], [1.688, 4.363, 21.291], [9.394, 0.317, 23.851], [6.809, 5.566, 24.955], [3.029, 9.066, 23.563], [0.266, 3.818, 25.322], [4.144, 7.318, 23.854], [5.516, 0.317, 25.326], [0.265, 0.316, 25.325], [9.362, 0.262, 21.805], [3.402, 0.968, 18.137], [0.678, 9.385, 16.69], [9.394, 7.317, 23.851], [7.836, 9.502, 17.514], [9.743, 0.229, 15.002], [5.303, 1.229, 18.957], [10.144, 0.534, 18.014], [4.412, 10.656, 16.492], [10.177, 6.738, 17.296], [7.618, 9.827, 15.263], [3.786, 9.144, 15.002], [8.626, 7.426, 18.597], [5.935, 3.402, 16.902], [5.952, 8.302, 15.336], [1.556, 2.224, 21.257], [8.152, 3.94, 15.456], [9.393, 2.517, 14.422], [6.982, 6.998, 11.672], [7.943, 4.478, 18.665], [1.59, 10.454, 21.251], [0.167, 4.267, 14.999], [0.382, 0.795, 12.21], [1.687, 7.584, 17.92], [3.492, 2.668, 16.835], [4.143, 5.543, 9.891], [5.88, 0.308, 13.798], [3.227, 2.036, 19.908], [5.25, 1.953, 15.377], [9.332, 5.946, 15.437], [7.285, 6.361, 14.235], [1.972, 9.708, 12.287], [3.821, 5.48, 20.758], [3.854, 8.361, 13.073], [4.206, 6.634, 11.737], [7.384, 9.552, 12.261], [7.481, 1.342, 15.93]]}, "run_times": ["melt and quench of 2 cells with the learned potential PET-MAD, 64 runs (177 atoms): 2,506 to 5,642 s each on 4 vCPUs (AMD EPYC, Intel Xeon).", "r²SCAN relaxation in VASP, 128 runs (177 atoms): 2,319 to 20,330 s each on 16 vCPUs (AMD EPYC, Intel Xeon).", "HSE06 single point in VASP, 4 runs (177 atoms): 1,984 to 5,320 s each on 16 vCPUs (AMD EPYC)."]}